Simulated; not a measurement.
{"material": "amorphous Si₄₆Al₃₈Sc₁₆ oxynitride with 23% N", "family": "silicate, aluminate and oxynitride glasses", "design": {"Al": 38, "Mg": 0, "Sr": 0, "La": 0, "Y": 0, "Sc": 16, "Ta": 0, "Ti": 0, "nitrogen": 23}, "nominal_atomic_percent": {"Si": 18.03, "Al": 14.89, "Sc": 6.27, "O": 46.82, "N": 13.99}, "method": "A learned potential (a NEP fitted to r²SCAN) cooled 16 melts of about 399 atoms from 3761 K at 7 K/ps in LAMMPS. Anions were kept from pairing in the melts, and any percentage of N in the name is of the anions. The densities and neighbours are the potential's, at 300 K, over the 16 that stayed amorphous. The mean coordination counts the anions around a cation, which lie within 2.4 Å of Al, 2.75 Å of Sc and 2.1 Å of Si, or 0.1 Å more for nitrogen. The neighbours are counted in the same way. The rest are means over small cells, which the potential quenched faster. r²SCAN in the DFT code relaxed the atoms without spin, in a cell whose volume the potential had set, and HSE06 was run on the result. A gap lies between a cell's highest filled and lowest empty levels at Γ, so tail and defect states count. The formation energy is from the elements' crystals and O₂ and N₂ molecules, with no correction. The quench is many orders of magnitude faster than any real melt's, and the glass has no hydrogen or pores, so a deposited film may be denser or lighter. This composition may crystallise, unmix or lose nitrogen when it is really melted.", "check_against_measurements": {"summary": "This method's density was compared with 56 measurements on bulk silicate, aluminate and oxynitride glasses, of which 23 were new after the potential's last refit. It was 4% low on average and 11% low at worst, in the only glass with Ta, and a change between two glasses was off by 3.7% (root mean square). Only one glass had Ti, and every one with nitrogen also had Mg, Sr, Sc, Y or La. The number density is the same quantity over the known mean mass, so it has the same errors. No deposited film was compared, and nor was any gap, formation energy or coordination number.", "properties": {"density": {"bar": "met", "least_change_taken_as_resolved": "8%"}, "number density": {"bar": "met", "least_change_taken_as_resolved": "8%"}}}, "density_g_per_cm3": {"mean": 2.89, "standard_error": 0.013}, "atoms_per_nm3": {"mean": 81.508, "standard_error": 0.354}, "mean_coordination": {"mean": 4.387, "standard_error": 0.008}, "formation_energy_ev_per_atom": {"mean": -2.64, "standard_error": 0.008}, "r2scan_gap_ev": {"mean": 3.308, "standard_error": 0.115}, "hse06_gap_ev": {"mean": 4.491, "standard_error": 0.111}, "each_glass_density_g_per_cm3": [2.975, 2.838, 2.921, 2.894, 2.887, 2.868, 2.859, 2.874, 2.898, 2.942, 2.85, 2.767, 2.947, 2.87, 2.925, 2.923], "neighbours": {"Al": {"O": {"number": 3.352, "distance_angstrom": 1.822}, "N": {"number": 0.934, "distance_angstrom": 1.893}}, "Sc": {"O": {"number": 4.695, "distance_angstrom": 2.183}, "N": {"number": 1.022, "distance_angstrom": 2.268}}, "Si": {"O": {"number": 2.569, "distance_angstrom": 1.648}, "N": {"number": 1.439, "distance_angstrom": 1.72}}}, "small_cells": {"asked": 6, "relaxed": 6, "with_hse06": 6, "whose_relaxation_ended_early": 0, "with_crystalline_order": 0}, "run_times": ["a learned potential's quench at 7 K/ps in LAMMPS, 4 melts to a run, 4 runs (398 atoms): 4,153 to 4,615 s each on 4 vCPUs (AMD EPYC).", "a learned potential's quench of 6 small cells in LAMMPS (79 atoms): 284 s on 4 vCPUs (AMD EPYC).", "r²SCAN relaxation, 6 runs (79 to 82 atoms): 27 to 58 s each on 16 vCPUs (AMD EPYC).", "r²SCAN single point, 6 runs (79 to 82 atoms): 8 to 13 s each on 16 vCPUs (AMD EPYC, Intel Xeon).", "HSE06 single point, 6 runs (79 to 82 atoms): 11 to 23 s each on 16 vCPUs (AMD EPYC)."]}